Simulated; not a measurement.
{"formula": "Na4CoAuO5", "space_group": "Cmcm", "property": "lattice thermal conductivity", "of": {"temperature_K": 300}, "method": {"name": "harmonic phonons by finite displacements in r²SCAN+U", "program": "Our DFT code for the forces and phonopy 4.13 for the interpolation, with our own scripts for the force constants and sums", "known_error": "In our tests of r²SCAN, 11 of 136 crystals with a measured structure had an imaginary mode, and in 7 crystals whose lowest mode was at 20i to 73i cm⁻¹, VASP's lay within 9 cm⁻¹ of it."}, "notes": ["Wavevectors q are in the reciprocal axes of the conventional cell.", "The values leave out spin–orbit coupling.", "The remaining notes are on the crystal's structure and ground state.", "In our tests on oxides, the gap in r²SCAN with a U missed measured ones by 0.5 eV on average, and was about as often too wide as too narrow.", "r²SCAN+U can choose the wrong magnetic order, or give one to a crystal that really has none."], "structure": {"cell": {"a": 9.44, "b": 5.772, "c": 10.445}, "sites": [["Na", "8e", 0.3298, 0, 0], ["Na", "8g", 0.1857, 0.1741, 0.25], ["Co", "4c", 0, 0.7287, 0.25], ["Au", "4a", 0, 0, 0], ["O", "4c", 0, 0.4256, 0.25], ["O", "16h", 0.1399, 0.1529, 0.6169]], "relaxed_in": "r²SCAN+U (U = 2.3 eV on Co)", "starting_structure": "a measured one from the Crystallography Open Database"}, "values": {"conductivity_W_per_m_K": null}, "ground_state": {"method": "r²SCAN+U", "program": "our DFT code", "energy_above_hull_meV_per_atom": 12, "magnetic_order": "antiferromagnetic"}, "notes_on_the_results": {"notes": ["No conductivity was calculated, since the Boltzmann equation needs every phonon to be real.", "There are imaginary modes at 4 of the 6 wavevectors that were calculated. The lowest calculated mode is 54i cm⁻¹ at the zone-boundary point q = (1, 0, 0). It has 62% of its kinetic energy on O, 17% on Na and 13% on Au, and moves the atoms mostly along c. O moves furthest. So the crystal would distort at 0 K, unless zero-point motion prevents it. Heat can make such a structure stable, which harmonic phonons can't show."]}, "run_times": {"this_property": ["Our DFT code, r²SCAN+U single point (22 atoms, 64 k-points, spin-polarised): 62 s on 4 vCPUs (AMD EPYC).", "Our DFT code, r²SCAN+U single point, 88 runs (spin-polarised): from 17 s (22 atoms, 64 k-points) to 79 s (44 atoms, 32 k-points) on 16 vCPUs, summing to 72 min.", "Our DFT code, PBEsol+U single point, 4 runs (22 atoms, spin-polarised): from 16 s (16 k-points, light settings) to 23 s (32 k-points) on 4 vCPUs (AMD EPYC), summing to 78 s.", "Our DFT code, PBEsol+U single point (22 atoms, 144 k-points, spin-polarised): 22 s on 16 vCPUs (AMD EPYC).", "Our DFT code, PBEsol+U search for the lowest filling of the orbitals, 2 runs (22 atoms, 12 k-points, spin-polarised, light settings): 18 s each on 4 vCPUs (AMD EPYC).", "Our DFT code, PBEsol+U relaxation (22 atoms, 32 k-points, spin-polarised, 6 steps): 15 s on 16 vCPUs (AMD EPYC).", "Our DFT code, PBEsol+U single point with band energies, 3 runs (22 atoms, 144 k-points, spin-polarised): from 26 s (bands at 27 k-points) to 39 s (bands at 58 k-points) on 16 vCPUs (AMD EPYC), summing to 96 s.", "Our DFT code, PBEsol+U DFPT permittivity and Born charges with their ground state (22 atoms, 75 k-points, further k-points of its own for the field's response, spin-polarised): 62 s on 16 vCPUs (AMD EPYC).", "phonopy, phonon spectrum and thermal properties from given force constants (22 atoms): 11 s on 4 vCPUs (Intel Xeon).", "phonopy, phonon density of states from given force constants (22 atoms): 3 s on 4 vCPUs (Intel Xeon).", "Together these used 20 vCPU-hours."]}}